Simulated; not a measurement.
{"formula": "LuMnF5", "space_group": "C2/c", "property": "refractive index and optical absorption", "method": {"name": "r²SCAN+U by independent particles, moved to HSE06's gap, without excitons, local fields, phonons or spin–orbit coupling", "program": "dft", "known_error": "We have no test on magnets, and in our tests on 54 other crystals with direct gaps over 1.2 eV, it missed the refractive index measured below the gap by 3% on average."}, "notes": ["In a magnet one shift for all transitions is crude, and those within an ion's own shell, which colour many such crystals, are missing.", "Spin–orbit coupling, which is left out, may change the gap and this spectrum.", "r²SCAN puts lutetium's filled 4f level too high, so it may form the valence top here or mix into it, where a real crystal's doesn't.", "The onsets share the error of HSE06's gap. We have no test on such salts of divalent manganese, and in our tests on ten ionic halides without moments, to which it gave 4 to 6 eV, HSE06 was 1.1 to 2.6 eV narrower than the measured band gap.", "The remaining notes are on the crystal's structure and ground state.", "In our tests on five chlorides and bromides, the gap in r²SCAN with a U was up to 1.5 eV too narrow. We have tested no fluoride, whose gap may be several eV too narrow.", "r²SCAN+U can choose the wrong magnetic order, or give one to a crystal that really has none."], "structure": {"cell": {"a": 9.113, "b": 6.632, "c": 8.062, "beta": 116.55}, "sites": [["Lu", "4a", 0, 0, 0], ["Mn", "4e", 0, 0.4755, 0.25], ["F", "4e", 0, 0.1203, 0.25], ["F", "8f", 0.0289, 0.3073, 0.9502], ["F", "8f", 0.2546, 0.0522, 0.6432]], "relaxed_in": "r²SCAN+U (U = 1.7 eV on Mn)", "starting_structure": "a calculated one from the Open Quantum Materials Database"}, "values": {"refractive_index_at_long_wavelengths": 1.47, "electronic_permittivity": 2.15, "refractive_index_at_589_nm": 1.48, "refractive_index_at_589_nm_by_polarisation": {"at 3° from c": 1.46, "nearly perpendicular to the bc plane": 1.48, "along b": 1.48}, "birefringence_at_long_wavelengths": 0.021, "birefringence_at_589_nm": 0.022, "abbe_number": 78, "onset_of_direct_absorption_at_1_per_μm_eV": 6.83, "onset_above_band_gap_eV": 1.43, "onset_of_direct_absorption_at_10_per_μm_eV": 8.66, "direct_absorption_at_589_nm_per_μm": 0, "efficiency_of_an_ideal_solar_cell_0.5_μm_thick_by_direct_absorption_percent": 0.0}, "ground_state": {"method": "r²SCAN+U", "program": "dft", "energy_above_hull_meV_per_atom": 108, "magnetic_order": "antiferromagnetic"}, "notes_on_the_results": {"notes": ["Every transition is moved up by 1.14 eV, which makes the least direct gap 5.41 eV, as in HSE06. That is also its band gap, to within 0.02 eV.", "The transition across r²SCAN+U's least direct gap, at Γ, is forbidden or nearly so: its Kane energy 2|p|²/m is under 0.01 eV. No transition at that point up to 3.0 eV higher has a mean Kane energy of 1 eV.", "Direct absorption that is under 1 per μm, but can still matter in a thick piece, begins at the least direct gap of 5.41 eV.", "Some polarisation reaches 1 per μm at 6.55 eV, and at 6.99 eV all of them do, a spread of 0.44 eV. The first polarisation lies along b and the last nearly perpendicular to the bc plane, 90° apart.", "Up to 12 eV, the mean ε₂, smoothed by 0.1 eV, has peaks of 1.1 at 9.4 eV and 2.8 at 10.5 eV."]}, "run_times": {"this_property": ["HSE06 single point with band energies (14 atoms, 30 k-points, bands at 4 k-points, spin-polarised): 42 s on 16 vCPUs (Intel Xeon).", "r²SCAN+U single point with independent-particle optics (14 atoms, 189 k-points, 141 bands, k·p interpolation between the k-points, spin-polarised): 2.0 min on 16 vCPUs (Intel Xeon).", "r²SCAN+U single point with independent-particle optics (14 atoms, 189 k-points, 1 k-point for the optics, 46 empty bands, spin-polarised): 2.0 min on 16 vCPUs (Intel Xeon).", "Together these used 76 vCPU-minutes."]}}